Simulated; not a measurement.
{"fragment": "Ta(HF)NF3", "formula": "TaHNF4", "face": "ε-TaN(10-11)", "about": "Part of a network of reactions for the thermal atomic layer deposition of TaN on itself. The slab was cut from the crystal at rev-vdW-DF2's lattice (a = 5.210, c = 2.913 Å), and is 9.2 Å thick, with its lowest 58% of atoms held and N outermost. In rev-vdW-DF2 it had the lowest surface energy of 12 endings with the film's own formula, of 4 low-index faces that aren't polar, each in its smallest cell. In rev-vdW-DF2's tests of this slab with Cl, CO and an adatom, a finer k-mesh than the energies' moved an energy of adsorption by up to 0.02 eV (0.7%), a wider cell (where the site was the same) by 0.006 eV (0.3%), and more held layers by 0.03 eV (1.1%), where the percentages are of those energies' mean size. Vibrations are taken on a rigid slab, so by the reduced mass the stretch of a bond to one of its N, other than H's, can be a quarter or more too low. The film is taken to be this form of the crystal, though it may grow in another, or be amorphous.", "method": "Plane-wave PAW DFT. rev-vdW-DF2 made the structures and vibrations, from starts that learned potentials proposed, and r²SCAN+rVV10, optB88-vdW and RPBE are single points on those structures. optB88-vdW is close kin to rev-vdW-DF2, so their agreement shows little, and RPBE has no dispersion, so it binds large fragments too weakly. A star marks what is adsorbed. Each fragment is alone in its cell on a clean face, where a film that grows is crowded and rough. Energies are electronic, with no zero-point energy unless they say so. The slab is Ta48N48, with its lowest 56 atoms held, in a cell of 1.12 nm² by 25 Å, with a dipole correction. Its k-mesh is 2×2 shifted for structures and 3×3 shifted for energies, which are extrapolated from a Gaussian smearing of 0.2 eV. Each energy had a search for lower electronic states. rev-vdW-DF2's also tested for a magnet, and the other methods have spin only where it found one. Free molecules and solids were relaxed in rev-vdW-DF2 too, in cells and meshes of their own, and each method has one cutoff for them and the slab. Atoms count as bonded within 1.22 times the sum of their covalent radii plus 0.1 Å, and hollows of different stacking aren't told apart. Wavenumbers are with the slab held still, so by the reduced mass the stretch of a bond to one of its atoms is too low, by up to about half where that atom is much the lighter.", "search": "The learned potential PET-MAD relaxed 112 starts, which were made by docking it at random sites. It then tried 96 changes to the lowest. Another learned potential relaxed 144 more starts. DFT relaxed 5 of the proposed structures.", "known_errors": ["Against 9 binding energies of H, O and small molecules on Ru, Rh and Ir, derived from measurements, the mean absolute error was 0.33 eV (29% of the mean size) in rev-vdW-DF2, 0.49 (43%) in r²SCAN+rVV10, 0.33 (29%) in optB88-vdW and 0.29 (25%) in RPBE. In rev-vdW-DF2, all of them were too strong. RPBE's error is mostly that of NH₃ and two alkanes, which it binds too weakly or not at all. In rev-vdW-DF2, 7 differences between them of over 0.2 eV (0.61 on average) were 25% off, and 100% had the right sign. So rev-vdW-DF2 missed our pass mark (0.2 eV and 25%, with differences under 50% off and 85% right in sign). Trends between faces are barely tested. No measured case had a halogen, a precursor or a large ligand, or was on Mo or a compound.", "In all 26 whole reactions that were checked against tabulated enthalpies (of metal halides, carbonyls and RuO₄), all four methods put the way from the gaseous precursor to the film too far uphill, by a mean 1.6 to 1.9 eV a molecule (47% to 57% of the mean size). Their spread doesn't show this error, and how it's shared among the steps is unknown.", "A random 75 early fragments were searched again, about three times as hard and from another seed. In rev-vdW-DF2 that found a state over 0.1 eV lower (3% of a mean formation energy) in 6 of them, by at most 0.8 eV. The larger ones among them had had about 50 to 65 starts on PET-MAD, where later ones have 112."], "first_starts_that_became_something_else_on_PET-MAD": {"TaNF4* + H*": 24, "TaNF3* + F* + H*": 20, "Ta(NH)F3* + F*": 13, "Ta(HF)NF2* + F*": 13, "others": 27}, "formation_energy_eV": {"reaction": "Ta(solid) + 4 HF(g) + NH3(g) → Ta(HF)NF3* + 3 H2(g)", "rev-vdW-DF2": -7.38, "r²SCAN+rVV10": -7.98, "optB88-vdW": -7.87, "RPBE": -6.08, "range": "1.90 eV, 26% of their mean size (0.60 eV without RPBE)", "signs": "agree"}, "in_rev-vdW-DF2": {"bonded": "Ta to 1 N and 2 Ta; F to 1 Ta; N to 2 Ta", "bonds_to_the_slab_Å": {"Ta1–N(s)": [2.02], "Ta1–Ta(s)": [2.98, 3.25], "F4–Ta(s)": [2.1], "N7–Ta(s)": [2.08, 2.23]}, "own_bonds_Å": {"Ta1–F2": 2.54, "F2–H3": 0.95, "Ta1–F4": 2.14, "Ta1–F5": 1.89, "Ta1–F6": 1.94, "Ta1–N7": 1.87}, "bader_charge_e": -0.84, "bader_charges_e": {"Ta1": 2.71, "F2": -0.72, "H3": 0.72, "F4": -0.74, "F5": -0.66, "F6": -0.69, "N7": -1.47}, "work_function_eV": {"clean": 4.28, "with_it": 4.43}, "d_band_centre_of_the_bonded_atoms_when_clean_eV": 0.88, "largest_move_of_a_slab_atom_Å": 0.13, "wavenumbers_cm-1": "48 62 79 104 110 143 149 166 173 201 220 315 339 416 428 457 535 621 628 842 3653", "poses_and_their_eV_above_it_on_the_structures_mesh": [["Ta to 1 N and 2 Ta; F to 1 Ta; N to 2 Ta", 0.0], ["Ta to 2 N and 4 Ta; F to 1 Ta (×2); N to 2 Ta", 0.09], ["Ta to 2 N and 4 Ta; F to 1 Ta; F to 2 Ta; N to 2 Ta", 0.15]], "structure_Å": "Ta1 0.00 0.00 1.68; F2 0.66 -1.91 3.22; H3 0.08 -1.52 3.87; F4 -1.53 -1.48 1.47; F5 1.71 0.58 2.22; F6 -0.82 0.13 3.43; N7 -0.60 1.44 0.64; Ta(s) 0.11 0.51 -1.26; Ta(s) -1.17 -2.10 -0.51; N(s) 0.62 -1.11 0.10; Ta(s) -1.15 3.10 -0.48"}, "doubts": ["Some of these results are doubtful; see the notes after them."], "notes_on_the_results": {"doubts": ["In DFT 1 of its 5 starts didn't stay whole, and the lowest of those became TaNF3* + HF*, so this minimum may be a high and short-lived one, whose energy is no guide to how strongly the face binds it."]}, "run_times": ["a search for a fragment's poses with the learned potential PET-MAD (103 atoms): 999 s on 16 vCPUs (Intel Xeon).", "relaxations with a learned potential, and not DFT (103 atoms): 16 s on one shared H100.", "rev-vdW-DF2 relaxation of a slab, 6 runs (96 to 103 atoms): 72 to 513 s each on 16 vCPUs (AMD EPYC, Intel Xeon).", "rev-vdW-DF2 single point on a slab, with a search for lower electronic states, 3 runs (96 to 103 atoms): 51 to 1,191 s each on 16 vCPUs (Intel Xeon).", "r²SCAN+rVV10 single point on a slab, with a search for lower electronic states, 2 runs (96 to 103 atoms): 261 to 514 s each on 16 vCPUs (AMD EPYC, Intel Xeon).", "optB88-vdW single point on a slab, with a search for lower electronic states, 2 runs (96 to 103 atoms): 78 to 133 s each on 16 vCPUs (AMD EPYC, Intel Xeon).", "RPBE single point on a slab, with a search for lower electronic states, 2 runs (96 to 103 atoms): 93 to 153 s each on 16 vCPUs (Intel Xeon).", "rev-vdW-DF2 force constants of an adsorbate by finite differences in the DFT code, 2 runs (103 atoms): 638 to 2,072 s each on 16 vCPUs (AMD EPYC, Intel Xeon)."]}